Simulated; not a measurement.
{"formula": "CaAl2O4", "space_group": "P2_1/m", "property": "point defect", "of": {"defect": "Li on Ca's site"}, "method": {"name": "HSE06 supercell at one k-point, with the atoms held where r²SCAN left them after a search in PBEsol, and corrected for its size", "program": "VASP 6.6.1, with our DFT code for the band gap and the permittivities, and pydefect 0.10.1 for the correction", "known_error": "Only two deep acceptors' levels were checked, which were 0.06 and 0.13 eV deeper than measured; it binds localised holes less deeply than our study in r²SCAN, by up to 2 eV in the widest gaps."}, "notes": ["Charges from +1 to −1 were calculated, in a supercell of 112 atoms whose images lie 11.0 Å apart. There, at one mean-value k-point, away from Γ, VASP relaxed seven defect structures with PBEsol, and then, with r²SCAN, the best at each charge that the defect held. A relaxation stops, often at its first step in the second functional, once it is predicted to gain under 4 meV more in the first or 8 meV in the second, and that gain is counted. One that runs out of steps may have up to 50 meV left. The size correction (after Kumagai and Oba) uses a static permittivity of 8.9 to 10.4 by axis.", "Only the nearest neighbours are listed, so longer bonds may be left out.", "The remaining notes are on the crystal's structure and ground state.", "The gap in r²SCAN is typically 20 to 30% too narrow, by our tests."], "caution": "Some of these results are doubtful; see the notes after them.", "structure": {"cell": {"a": 5.559, "b": 3.762, "c": 7.052, "beta": 101.4}, "sites": [["Ca", "2e", 0.2312, 0.25, 0.4282], ["Al", "2e", 0.3464, 0.25, 0.8712], ["Al", "2e", 0.8442, 0.25, 0.8877], ["O", "2e", 0.0424, 0.25, 0.6969], ["O", "2e", 0.1433, 0.25, 0.0746], ["O", "2e", 0.5568, 0.25, 0.6934], ["O", "2e", 0.6421, 0.25, 0.0715]], "relaxed_in": "r²SCAN", "starting_structure": "a calculated one from the Materials Project"}, "values": {"host_band_gap_eV": 6.88, "stable_charges": [0, -1], "further_charges_may_be_stable": true, "transition_levels": [{"charges": "0/-1", "above_valence_band_eV": null, "below_conduction_band_eV": null}]}, "ground_state": {"method": "r²SCAN", "program": "our DFT code", "energy_above_hull_meV_per_atom": 0, "magnetic_order": "none"}, "notes_on_the_results": {"notes": ["VASP then ran HSE06 on two of the defect's structures and on the perfect cell, with the atoms held. Those are the states that were stable in r²SCAN or might become so, and the hybrid hasn't tested any other charge. The valence-band top is the perfect cell's highest level, moved by r²SCAN's step from its k-point to the true top, and the gap of 6.9 eV is HSE06's by our DFT code.", "As the Fermi level rises through the gap, the defect's charge goes from 0 to −1. (0/−1) isn't settled: at a charge of 0, the study in r²SCAN, with self-interaction taken out, traps its hole, and the hybrid binds it less than that study does, and by under 0.6 eV if at all, on a structure from that study. It isn't known whether the defect can turn positive.", "Counting from the valence-band top, the study from r²SCAN's energies, in the same gap, has (0/−1) at 1.33 eV. That study's energy at a charge of 0 isn't plain r²SCAN's, whose self-interaction tends to spread a carrier. The trapped hole's energy is taken from its orbital, as calculated in the same structure without that carrier.", "At a charge of −1, it has 7 O at 2.25 to 2.61 Å, where Ca had 7 O at 2.33 to 2.47 Å.", "With self-interaction taken out, the study in r²SCAN traps a hole 1.33 eV from the valence-band top, at a charge of 0. Methods can differ by half an eV or more on such a carrier, even on one structure.", "These further numbers aren't settled. A state at a charge of 0 isn't counted, since a carrier is bound less than in r²SCAN with its self-interaction taken out. If it is counted, then by HSE06's own states, at 0 and −1, (0/−1) lies 0.55 eV above the valence-band top.", "No starting structure put a second hole into the first one's distortion, so a state with two may lie lower than any here, which would deepen its level or add one.", "HSE06 often makes so wide a gap too narrow, by a few tenths of an eV or, in the widest, by over 2 eV, so levels may lie further from one edge or both than is given, and one just inside the true gap may be missed."]}, "run_times": {"this_property": ["Our DFT code, r²SCAN single point (14 atoms, 60 k-points): 4 s on 4 vCPUs (AMD EPYC).", "Our DFT code, HSE06 single point with band energies (14 atoms, 36 k-points, bands at 4 k-points): 27 s on 16 vCPUs (AMD EPYC).", "Our DFT code, r²SCAN single point with band energies (14 atoms, 128 k-points, bands at 4 k-points): 10 s on 4 vCPUs (AMD EPYC).", "Our DFT code, r²SCAN DFPT Γ-point phonons, permittivity and Born charges with their ground state (14 atoms, 60 k-points, further k-points of its own for the field's response): 17 s on 16 vCPUs (AMD EPYC).", "pydefect, finite-size charge corrections, 15 runs: 2 to 3 s each on 4 vCPUs (AMD EPYC), summing to 36 s.", "Its runs, timed or not, include those on the perfect crystal, and the semilocal search for the defect's structures."]}}